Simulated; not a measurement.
{"formula": "Ca2Pd6Ge", "space_group": "P-3m1", "property": "Bader charges", "method": {"name": "r²SCAN, with Bader's analysis of the density", "program": "our DFT code", "known_error": "In our tests on over 100 crystals, our DFT code's and VASP's mean charges of an element differed by 0.01 e in the median, and by about 0.3 e at most, in perchlorates, where our DFT code's match a calculation with all the electrons."}, "notes": ["A Bader charge is not an oxidation state: in a salt it's usually smaller, and in an alloy it also counts how the atoms share the space.", "Our own script averages the atoms' charges, and gives any maximum of the density on a bond between two like atoms of a non-metal or metalloid to those atoms.", "Electrons between the atoms, as in an electride, count as an atom's unless the density has a maximum there."], "structure": {"cell": {"a": 5.694, "c": 5.738}, "sites": [["Ca", "2d", "1/3", "2/3", 0.1702], ["Pd", "6i", 0.1716, 0.8284, 0.6929], ["Ge", "1a", 0, 0, 0]], "relaxed_in": "r²SCAN", "starting_structure": "a calculated one from the Alexandria database"}, "values": {"mean_charges_e": {"Ca": 1.4, "Pd": -0.53, "Ge": 0.4}, "mean_basin_volumes_Å3": {"Ca": 12.8, "Pd": 20.2, "Ge": 14.3}}, "ground_state": {"method": "r²SCAN", "program": "our DFT code", "energy_above_hull_meV_per_atom": 54, "magnetic_order": "none"}, "notes_on_the_results": {"notes": ["The remaining notes are on the crystal's structure and ground state.", "The crystal lies 54 meV per atom above another structure of this formula, one built by analogy with a form of Ca₂Pd₆Si, in space group R-3m."]}, "run_times": {"this_property": ["Our DFT code, r²SCAN single point with Bader charges (9 atoms, 675 k-points): 38 s on 4 vCPUs (Intel Xeon)."]}}